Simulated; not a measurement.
{"material": "amorphous GeO₂", "defect": "Ga in place of Ge", "method": "These results are calculated by density functional theory, in the hybrid HSE06 unless a key names another functional. The film is modelled by 6 periodic cells, with no surface, which were chosen from 11 for a low energy and a wide gap. First the learned potential PET-MAD-S 1.6 quenched them from the melt at about 60 K/ps, with springs to keep hot anions from pairing. r²SCAN then aged each by keeping whichever of over 100 local disturbances lowered it, and r²SCAN+rVV10 relaxed it to zero stress. Plain r²SCAN then relaxed its atoms once more. Each site is a random Ge atom of a cell. The film only relaxes about the defect, and isn't melted or annealed with it, so an impurity that was there during growth may be bonded otherwise. Our plane-wave PAW DFT code relaxed each charge at fixed volume and spin, first in r²SCAN (500 eV) from distorted starts and from the neighbouring charges' structures, and then in HSE06 (450 eV) from the best of those, at the k-point (¼, ¼, ¼), with Γ too for the band edges. Spin–orbit coupling and zero-point motion are left out. Charged cells have Kumagai and Oba's correction, and vertical levels that of Gake et al., both in our own code, with the film's dielectric constants from perturbation theory in r²SCAN, at Γ in one to three of its cells.", "known_error": "In our tests, mostly on vacancies, H and main-group guests in oxides and nitrides, a site's thermodynamic level in HSE06 moved by 0.05 eV in VASP at the same structures (root mean square), by 0.2 in a cell four times as large, and by 0.2 with 60% more starts, which moved a mean of six sites by 0.1. Most hardly moved, and a few by 1 eV or more. Those starts moved HSE06's vertical levels by 0.4 eV, and formation energies in both HSE06 and r²SCAN by 0.2, apart from two sites in Si₃N₄. Where we compared them, HSE06's gaps of such cells lay from about 1.5 eV under measured ones (SiO₂ and AlN) to about 1 over (Nb₂O₅), so whether a level near an edge is in a real film's gap isn't settled.", "check_against_measurements": "In HSE06, eleven vertical levels in amorphous oxides were 0.9 eV from measured absorption, photoemission and detrapping energies (root mean square), which misses our bar of 0.6, though an absorption also has the attraction that these leave out. The error in a change was 1.2 eV, against 2.1 for predicting none. HSE06's thermodynamic levels in two silicate glasses failed against redox potentials in melts: under 80% of pairs were in order, and changes were worse than predicting none. A melt compensates each charge and these cells don't, and the errors follow the defect's charge, by about 1 eV for each unit.", "definitions": "A level is the Fermi level at which two relaxed charges are equal in energy, whatever barrier lies between them. A vertical level keeps the atoms of its first charge, and has no attraction between electron and hole. Each method's edges are its own highest filled and lowest empty levels of the same cell with nothing added. They can be tail states, and they and the film's own traps can lie on the miscoordinated atoms that a fast quench leaves. U is the level at which a charge gains an electron less that at which it loses one. It is given only at sites where every carrier is on or beside the defect, and the spin on the Ga changes in both steps with no bond between anions made or broken, so its mean needn't be the difference of the mean levels. A carrier counts as spread if under about half of it lies in a sphere of 15 atoms' volume. So small a cell can't hold a shallow, hydrogen-like state. A state with no unpaired electron is spin-restricted. Each method has its own state of each charge, which is the lowest that it found, except that one with a spread carrier has to be 0.7 eV lower to count, and one with a carrier trapped elsewhere 0.5 eV. Charges that weren't tried can be lower, as the film itself can trap further carriers. A bond is any contact within 0.45 Å of the covalent radii's sum that no third atom bridges at over 80°. Formation energies have the Fermi level at the method's own valence edge, and exchange atoms with α-Ga and Ge. They leave out what the glass itself gained, where undoing the defect shows a gain. If the Ga held all the change, its formal valence would be the charge plus 4. An atom's spin or share is that in its Voronoi cell.", "charges_tried": ["0", "−1", "−2"], "charges_left_out_as_too_large_for_the_cell": ["−3"], "site": "2 of 6", "place_angstrom": [8.37, 11.04, 0.94], "bonds_of_the_Ge_that_was_there_in_r2scan": "O at 1.74, O at 1.74, O at 1.74, O at 1.75 Å", "the_host_cells_atoms_by_number_of_bonds_in_r2scan": {"Ge": {"4": 36}, "O": {"2": 72}}, "structure_before_relaxing_made_from_the_r2scan_host": {"lattice_angstrom": [[11.994, -0.055, -0.457], [-0.064, 13.009, -0.021], [-0.457, 0.013, 11.754]], "positions_angstrom": {"Ge1": [7.3, 2.34, 7.74], "Ge2": [1.09, 11.44, 0.11], "Ge3": [5.47, 3.15, 1.85], "Ge4": [3.83, 7.28, 7.82], "Ge5": [9.53, 8.63, 2.75], "Ge6": [8.11, 8.25, 7.25], "Ge7": [3.83, 7.45, 4.79], "Ge8": [6.72, 4.62, 4.1], "Ge9": [0.98, 6.2, 7.11], "Ge10": [3.81, 0.71, 3.23], "Ge11": [1.48, 1.6, 10.77], "Ge12": [1.47, 12.85, 5.11], "Ge13": [7.43, 9.04, 10.18], "Ge14": [3.12, 9.73, 11.31], "Ge15": [3.67, 4.79, 3.41], "Ge16": [11.74, 3.31, 0.39], "Ge17": [9.01, 2.86, 5.45], "Ge18": [10.55, 12.72, -0.31], "Ge19": [7.4, 6.18, 11.47], "Ge20": [4.8, 7.33, 10.65], "Ge21": [1.98, 1.33, 7.74], "Ge22": [4.63, 1.23, 11.28], "Ge23": [10.37, 5.74, 1.64], "Ge24": [10.98, 8.35, 5.73], "Ge25": [3.99, 10.48, 8.29], "Ge26": [5.05, 0.28, 8.36], "Ge27": [9.55, 2.2, 9.81], "Ge28": [11.16, 3.31, 3.51], "Ge29": [7.72, 5.34, 8.5], "Ge30": [1.89, 3.65, 5.6], "Ge31": [5.19, 11.58, 1.57], "Ge32": [1.78, 9.92, 6.02], "Ge33": [0.87, 13.34, 2.28], "Ge34": [10.55, 4.41, 7.74], "Ge35": [6.94, 7.78, 4.35], "O36": [7.86, 2.24, 9.4], "O37": [2.5, 1.13, 2.12], "O38": [5.7, 6.48, 11.89], "O39": [-1.41, 2.97, 9.07], "O40": [10.24, 8.97, 4.3], "O41": [6.8, 4.12, 2.42], "O42": [7.4, 3.29, 4.96], "O43": [4.49, 12.12, 3.08], "O44": [7.03, 4.07, 7.52], "O45": [4.67, 12.85, 0.51], "O46": [6.0, 2.44, 0.37], "O47": [1.86, 9.96, -0.32], "O48": [9.89, 4.22, 6.12], "O49": [8.22, 7.65, 10.91], "O50": [9.85, 2.27, 4.05], "O51": [0.22, 9.52, 6.7], "O52": [3.33, 0.41, 8.34], "O53": [7.82, 8.27, 2.91], "O54": [1.02, 1.81, 9.09], "O55": [7.39, 8.74, 5.74], "O56": [11.37, 11.22, -0.68], "O57": [2.59, 8.61, 5.21], "O58": [0.21, 3.27, 5.37], "O59": [2.58, 3.56, 4.01], "O60": [3.15, 2.06, 10.89], "O61": [9.46, 5.46, 8.6], "O62": [4.46, 10.11, 1.01], "O63": [5.26, 8.08, 3.99], "O64": [5.27, 11.62, 7.91], "O65": [11.98, 2.78, 2.06], "O66": [4.09, 4.27, 1.8], "O67": [0.99, 0.32, 6.7], "O68": [3.06, 6.42, 3.59], "O69": [5.6, 0.65, 9.97], "O70": [11.61, 5.08, 0.57], "O71": [0.65, 2.89, 11.63], "O72": [2.58, 10.77, 7.31], "O73": [4.51, 8.89, 7.85], "O74": [4.41, 6.71, 6.28], "O75": [2.59, 2.71, 6.87], "O76": [0.31, 13.44, 3.92], "O77": [5.04, 4.74, 4.51], "O78": [6.9, 11.31, 1.81], "O79": [9.74, 2.93, 11.39], "O80": [2.06, 7.32, 7.94], "O81": [3.62, 10.73, 9.97], "O82": [7.93, 9.41, 8.55], "O83": [9.83, 8.08, 7.01], "O84": [5.72, 8.79, 10.31], "O85": [9.55, 10.11, 1.82], "O86": [4.5, 6.4, 9.18], "O87": [2.08, 5.3, 6.12], "O88": [3.26, 7.99, 11.12], "O89": [7.21, 6.86, 7.81], "O90": [7.19, 5.08, 10.13], "O91": [11.65, 13.74, 0.64], "O92": [10.46, 4.89, 3.18], "O93": [1.53, 11.14, 4.8], "O94": [1.25, 11.67, 1.85], "O95": [-2.0, 0.58, 10.39], "O96": [11.81, 6.82, 5.54], "O97": [8.61, 1.74, 6.73], "O98": [5.07, 1.9, 3.04], "O99": [8.75, 5.49, 1.02], "O100": [12.15, 5.08, 7.77], "O101": [1.73, 12.87, -0.7], "O102": [9.11, 12.6, 0.67], "O103": [3.1, 0.61, 4.83], "O104": [7.48, 6.12, 4.56], "O105": [7.74, 10.5, 11.05], "O106": [5.89, 1.41, 7.34], "O107": [10.54, 7.45, 1.95], "Ga108": [8.37, 11.04, 0.94]}}, "gap_in_hse06_ev": 5.3, "gap_in_r2scan_ev": 4.03, "levels": [{"charges": "0/−1", "above_valence_edge_in_hse06_ev": 1.49, "below_conduction_edge_in_hse06_ev": 3.81, "above_valence_edge_in_r2scan_ev": 0.74, "notes_on_hse06": ["Here the spin changes on the atoms beside the Ga, and hardly on the Ga itself."]}, {"charges": "−1/−2", "above_valence_edge_in_hse06_ev": null, "below_conduction_edge_in_hse06_ev": null, "notes_on_hse06": ["Here there is no value, as a carrier is spread over the cell at charge −2."]}], "vertical_levels": [{"from_charge": "0", "to_charge": "−1", "above_valence_edge_in_hse06_ev": 3.29, "below_conduction_edge_in_hse06_ev": 2.01}, {"from_charge": "−1", "to_charge": "0", "above_valence_edge_in_hse06_ev": 0.35, "below_conduction_edge_in_hse06_ev": 4.95}], "states_in_hse06": [{"charge": "0", "unpaired_electrons": 1, "carriers": "on or beside the defect", "lowest_of_the_charges_tried_at_fermi_levels": "below 1.49 eV", "formation_energy_in_r2scan_ev": 2.01, "bonds_of_the_added_Ga": "O at 1.77, O at 1.79, O at 1.82, O at 1.96 Å", "atoms_with_most_spin": [{"atom": "O102", "spin": 0.76, "from_the_added_atom_angstrom": 2.0, "bonds": "Ge at 1.79, Ga at 1.96 Å"}, {"atom": "O105", "spin": 0.2, "from_the_added_atom_angstrom": 1.8, "bonds": "Ge at 1.73, Ga at 1.82 Å"}], "other_minima": [{"uncorrected_energy_over_this_in_hse06_ev": 0.18, "unpaired_electrons": 1}], "unpaired_electrons_tried_in_either_method": [1], "starts": {"HSE06": 3, "r²SCAN": 15}, "largest_force_ev_per_angstrom": 0.034, "relaxed_positions_of_atoms_that_moved_over_0.15_angstrom": {"Ge5": [9.68, 8.68, 2.82], "Ge10": [3.63, 0.73, 3.17], "Ge18": [10.53, 12.57, -0.5], "Ge33": [0.69, 13.19, 2.26], "O37": [2.28, 1.04, 2.07], "O43": [4.26, 12.13, 3.09], "O56": [11.36, 11.09, -0.84], "O65": [11.87, 2.68, 2.0], "O76": [0.16, 13.31, 3.91], "O78": [6.78, 11.39, 2.07], "O83": [9.89, 8.21, 7.12], "O85": [9.7, 10.14, 1.92], "O90": [7.35, 5.12, 10.15], "O91": [11.37, 13.53, 0.7], "O94": [1.11, 11.55, 1.8], "O98": [4.9, 1.9, 2.96], "O102": [8.92, 12.45, 0.27], "O103": [2.91, 0.73, 4.78], "O105": [7.6, 10.54, 11.17], "Ga108": [8.24, 10.87, 1.2]}}, {"charge": "−1", "unpaired_electrons": 0, "lowest_of_the_charges_tried_at_fermi_levels": "above 1.49 eV", "formation_energy_in_r2scan_ev": 2.74, "correction_included_in_hse06_ev": 0.31, "bonds_of_the_added_Ga": "O at 1.81, O at 1.82, O at 1.82, O at 1.83 Å", "unpaired_electrons_tried_in_either_method": [0], "starts": {"HSE06": 1, "r²SCAN": 9}, "largest_force_ev_per_angstrom": 0.019, "relaxed_positions_of_atoms_that_moved_over_0.15_angstrom": {"O78": [6.81, 11.25, 1.95]}}, {"charge": "−2", "unpaired_electrons": 1, "carriers": "some spread over the cell", "bonds_of_the_added_Ga": "O at 1.81, O at 1.82, O at 1.82, O at 1.83 Å", "atoms_with_most_spin": [{"atom": "Ge7", "spin": 0.03, "from_the_added_atom_angstrom": 6.9, "bonds": "O at 1.75, O at 1.76, O at 1.76, O at 1.77 Å"}], "unpaired_electrons_tried_in_either_method": [1], "starts": {"HSE06": 2, "r²SCAN": 11}, "largest_force_ev_per_angstrom": 0.012, "relaxed_positions_of_atoms_that_moved_over_0.15_angstrom": {"O78": [6.82, 11.27, 1.96]}}]}